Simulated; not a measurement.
{"formula": "Ba2CoB6O12", "space_group": "R-3", "property": "vacancy", "of": {"defect": "Ba vacancy", "charge": 0}, "method": {"name": "r²SCAN+U (U = 2.3 eV on Co) supercell, relaxed in a fixed cell", "program": "dft", "known_error": ""}, "notes": ["It is in a ferromagnetic supercell of 126 atoms that repeats every 11.8 Å.", "In the compound the chemical potential of Ba is at most its element's, and wherever it is lower, the vacancy costs less by as much.", "Only the neutral defect was calculated, though in a crystal with a gap a charged one may cost less.", "The remaining notes are on the crystal's structure and ground state.", "In our tests on oxides, the gap in r²SCAN with a U missed measured ones by 0.5 eV on average, and was about as often too wide as too narrow.", "r²SCAN+U can choose the wrong magnetic order, or give one to a crystal that really has none."], "caution": "The crystal's structure or ground state is in some doubt; see the notes after the results.", "values": {"formation_energy_with_its_atom_put_in_its_element_eV": 9.04, "element_as": "bcc Ba (space group Im-3m)", "change_of_net_moment_muB": 2.0}, "structure": {"cell": {"a": 7.083, "c": 16.632}, "sites": [["Ba", "6c", 0, 0, 0.2105], ["Co", "3a", 0, 0, 0], ["B", "18f", 0.0551, 0.2238, 0.5888], ["O", "18f", 0.0031, 0.7644, 0.0802], ["O", "18f", 0.0522, 0.2149, 0.4107]], "relaxed_in": "r²SCAN+U (U = 2.3 eV on Co)", "starting_structure": "a measured one from the Crystallography Open Database"}, "ground_state": {"method": "r²SCAN+U", "program": "dft", "energy_above_hull_meV_per_atom": 6, "magnetic_order": "ferromagnetic", "kind_of_order_is_decided_in_this_method": false}, "notes_on_the_results": {"notes": ["Relaxing moves the nearest atoms: 9 O by 0.01 to 0.24 Å outwards.", "The crystal's gap in r²SCAN+U is 3.89 eV, and the vacancy leaves 4.0 empty states in it, about 1.0 eV above the valence band, and 2.0 empty states in it, about 1.8 eV above the valence band, and 2.0 empty states in it, about 2.9 eV above the valence band. Its filled levels lie up to about 0.2 eV above the valence band.", "If Ba's charge in the crystal is +2, as was assumed, its vacancy leaves two holes. A U can hold them on single atoms, so relaxations were started with them on chosen atoms, and with none chosen. In the lowest, they go mainly to 1 Co at 3.5 Å and 1 Co at 4.6 Å from the empty site. The moment within those atoms' spheres is 3.1 μB, against 2.7 in the crystal. Of the three starts, one ended in that state. The start on 1 Co at 3.5 Å and 1 Co at 4.6 Å ended with them partly on 1 Co at 3.5 Å and 1 Co at 4.6 Å, 0.02 eV higher. The start with none chosen ended with them partly on 1 Co at 4.6 Å, 0.36 eV higher, and with a net moment of 18.0 μB in the cell against the lowest's 20.0. No start put a lone hole on a single anion. Other placements may be lower.", "A learned potential (PET-OMat) gave DFT its first guess, and found no other low minimum by pushing the atoms around this vacancy. Two further starting structures for DFT had a new bond between two of the vacancy's anions. Those gave no clearly lower form.", "The remaining notes are on the crystal's structure and ground state.", "The magnetic order is undecided, since the lowest states are too close to rank with confidence."]}, "run_times": {"this_property": ["The learned potential PET-OMat, relaxations of a supercell with a vacancy (125 atoms, 1 defect position): 1.7 min on 16 vCPUs (AMD EPYC).", "r²SCAN+U relaxation in a fixed cell, 10 runs (8 k-points, spin-polarised): from 4.3 min (126 atoms, 5 steps) to 21 min (125 atoms, 11 steps) on 16 vCPUs, summing to 2.2 h.", "r²SCAN+U single point, 3 runs (spin-polarised): from 18 s (21 atoms, 108 k-points) to 5.6 min (125 atoms, 18 k-points) on 16 vCPUs (Intel Xeon), summing to 6.3 min.", "Together these used 38 vCPU-hours.", "Its runs, timed or not, include those on the perfect crystal, but not any shared ones behind its element's energy."]}}